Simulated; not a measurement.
{"formula": "BiVO4", "space_group": "I4_1/a", "property": "point defect", "of": {"defect": "O vacancy"}, "method": {"name": "HSE06 supercell at one k-point, with the atoms held where r²SCAN left them after a search in PBEsol, and corrected for its size", "program": "VASP 6.6.1, with our DFT code for the band gap and the permittivities, and pydefect 0.10.1 for the correction", "known_error": "Seven anion vacancies' levels were 0.5 eV from measured ones on average."}, "notes": ["Charges from +2 to 0 were calculated, in a supercell of 60 atoms whose images lie 10.0 Å apart. There, at one mean-value k-point, away from Γ, VASP relaxed six defect structures with PBEsol, and then, with r²SCAN, the best at each charge that the defect held. A relaxation stops, often at its first step in the second functional, once it is predicted to gain under 4 meV more in the first or 8 meV in the second, and that gain is counted. One that runs out of steps may have up to 50 meV left. The size correction (after Kumagai and Oba) uses a static permittivity of 67 to 90 by axis.", "Only the nearest neighbours are listed, so longer bonds may be left out.", "In such a compound of Bi and V, HSE06's gap may be too wide as well as too narrow, and the levels' depths err with it.", "The remaining notes are on the crystal's structure and ground state.", "With spin–orbit coupling a gap in r²SCAN is usually too narrow, so it needn't be nearer the real one than the gap without."], "caution": "Some of these results are doubtful; see the notes after them.", "structure": {"origin_choice": 2, "cell": {"a": 5.121, "c": 11.621}, "sites": [["Bi", "4a", 0, 0.25, 0.125], ["V", "4b", 0, 0.25, 0.625], ["O", "16f", 0.1391, 0.0011, 0.7037]], "relaxed_in": "r²SCAN", "starting_structure": "a measured one from the Crystallography Open Database"}, "values": {"host_band_gap_eV": 3.29, "stable_charges": [2, 1, 0], "further_charges_may_be_stable": true, "transition_levels": [{"charges": "+2/+1", "above_valence_band_eV": 2.19, "below_conduction_band_eV": 1.1}, {"charges": "+1/0", "above_valence_band_eV": null, "below_conduction_band_eV": null}]}, "ground_state": {"method": "r²SCAN", "program": "our DFT code", "energy_above_hull_meV_per_atom": 0, "magnetic_order": "none"}, "notes_on_the_results": {"notes": ["VASP then ran HSE06 on five of the defect's structures and on the perfect cell, with the atoms held. Those are the states that were stable in r²SCAN or might become so, and the hybrid hasn't tested any other charge. The valence-band top is the perfect cell's highest level, moved by r²SCAN's step from its k-point to the true top, and the gap of 3.3 eV is HSE06's by our DFT code. These values leave out spin–orbit coupling, which narrows the ground state's gap by 0.14 eV.", "As the Fermi level rises through the gap, the defect's charge goes from +2 to +1, then 0. (+2/+1) lies 2.19 eV above the valence-band top and 1.10 eV below the conduction-band bottom. (+1/0) isn't settled: at a charge of 0, a further electron may well be held like the one before it, but this method can't show by how much. It isn't known whether the defect can turn negative.", "Counting from the valence-band top, the study from r²SCAN's energies, in the same gap, has (+2/+1) at 2.49 eV; (+1/0) not settled.", "At a charge of +2, one O atom nearby moves 2.6 Å, into the empty site (so that the vacancy is then on that atom's site), and then has 1 V at 1.70 Å. At a charge of +1, with one unpaired electron and 85% of the atoms' spin on one V, one O atom nearby moves 2.7 Å, into the empty site (so that the vacancy is then on that atom's site), and then has 1 V at 1.71 Å.", "At a charge of +1, HSE06 leaves a force of 0.7 eV/Å, net of any in the perfect cell, on an atom, so that state might gain up to some tenths of an eV by relaxing.", "These further numbers aren't settled. By HSE06's own states, at +2, +1 and 0, (+1/0) lies 0.89 eV inside the conduction band.", "The remaining notes are on the crystal's structure and ground state.", "The crystal's relaxation began in space group C2/c with 12 atoms in the primitive cell, and ended within 0.03 Å of the higher symmetry of space group I4_1/a.", "Without spin–orbit coupling, a wide gap in r²SCAN of an oxide of Bi is typically within about 10% of the measured edge of absorption."]}, "run_times": {"this_property": ["Our DFT code, r²SCAN single point (12 atoms, 75 k-points): 6 s on 4 vCPUs (AMD EPYC).", "Our DFT code, HSE06 single point with band energies (12 atoms, 75 k-points, bands at 5 k-points): 73 s on 16 vCPUs (AMD EPYC).", "Our DFT code, r²SCAN single point with band energies (12 atoms, 128 k-points, bands at 4 k-points): 7 s on 4 vCPUs (AMD EPYC).", "Our DFT code, r²SCAN DFPT Γ-point phonons, permittivity and Born charges with their ground state (12 atoms, 128 k-points, further k-points of its own for the field's response): 29 s on 16 vCPUs (AMD EPYC).", "Our DFT code, r²SCAN DFPT Γ-point phonons with their ground state (12 atoms, 432 k-points): 52 s on 16 vCPUs (Intel Xeon).", "pydefect, finite-size charge corrections, 12 runs: 2 to 3 s each on 4 vCPUs, summing to 26 s.", "Its runs, timed or not, include those on the perfect crystal, and the semilocal search for the defect's structures."]}}